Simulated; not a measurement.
{"material": "amorphous SiO₂/largely crystalline HfO₂ with an oxide layer of Tl, at 10.9×10¹⁴ cations/cm²", "family": "thinner and thicker dipole layers between amorphous silica and largely crystalline hafnia", "design": {"dopant": "Tl", "codopant": null, "share": 50, "cations": 12}, "added_cations_1e14_per_cm2": {"Tl": 10.88}, "method": "Learned potentials made this structure. NEP89 quenched the two films, and PET-MAD relaxed them, and then, with every mass set to 25 u, melted the middle of the stack at 5000 K, held it at 3200 K for 4.5 ps, cooled it to 1400 K in 9 ps and then to 100 K, and relaxed it. r²SCAN at 500 eV (PAW, Γ point, dipole correction) then relaxed it for up to 12 steps, towards 0.12 eV/Å. Atoms tagged 0 stayed where the potentials put them, and those tagged 2 moved as one body. The undoped stacks' and crystalline oxides' values were calculated beforehand in the DFT code, with the same PAW files. A threshold shift is the vacuum step of a blank, which is the same stack with a layer of HfO₂, less this stack's. The blank's layer has as many cations as this one. What HSE06 adds to the blank is taken from a blank with eight. No cell was tested for whether bonds still join the silica to the hafnia.", "check_against_measurements": "At this dose the method failed its check. With La, Al and Y, mean shifts from the blank were 0.37 V off, where predicting no shift gives 0.29, though the three came out in the measured order. From the stack with no layer, which wasn't the check's zero, they were 0.20 V off. The measured values were interpolated or scaled from other doses, and the other elements and quantities are unchecked at this one. No measured shift was compared for Tl.", "limits": "There is no silicon channel, gate metal or fixed charge, and the layer was put at the interface by hand. The potentials have no explicit long-range electrostatics. PET-MAD's energies favour large dipoles more than r²SCAN's do, so it probably exaggerates differences between layers. The slab's free faces can set its gap. The melt's height is fixed by an assumed volume for each oxide, which the added thickness mostly repeats.", "note": "This is one small glass. Its step scatters from glass to glass by 0.6 to 1.2 V, depending on the layer, so only the mean of many is a prediction. A state's shares are as the DFT code divides it among the atoms, and another division would give other shares.", "zero_of_the_shifts": "The blank only adds HfO₂ to HfO₂, which should shift nothing, yet its vacuum step lies 0.41 ± 0.05 V from that of the stack with no layer, for an unknown cause. So the zero of these shifts is unsure by about that much, and those from the blank were mostly more negative than the measured ones.", "threshold_shift_of_all_cells_V": {"mean": -1.462, "standard_error": 0.076, "cells": 119, "mean_from_the_stack_with_no_layer": -1.042}, "r2SCAN": {"vacuum_step_hafnia_less_silica_eV": 1.458, "slab_gap_eV": 2.136, "highest_filled_state_shares": {"Si": 0.0, "O": 0.95, "Hf": 0.05, "Tl": 0.0}, "lowest_empty_state_shares": {"Si": 0.01, "O": 0.26, "Hf": 0.0, "Tl": 0.73}, "threshold_shift_V": -3.394, "largest_force_left_eV_per_angstrom": 0.174, "dopants": {"Tl": {"effective_coordination_number": 2.82, "oxygen_bond_angstrom": 2.536, "share_of_its_oxygens_on_Si": 0.79, "share_of_its_oxygens_on_Hf": 0.46}}, "Si_O_Si_bridges": 39, "oxygens_on_one_Si": 18, "O_O_bonds": 0}, "structure_from_the_learned_potentials": {"cell_angstrom": [10.5, 10.5, 31.0], "elements": "Si O Si Si Si O O Si O O Si O O O O O Si O Si O O O O Si O Si Si O O O O Si O O O Si Si Si O O O Si Si Si Si O Si O O O O O O Si O O Si O O O O O O O O O Si O O Si O O Hf Hf O O O O Hf O Hf O O O O O O O Hf O O O O Hf Hf O O O Hf Hf O O Hf Hf O O O Hf O O O O O O O Hf Hf O Hf O O O O O O O O Hf O Hf O Hf Hf O O Hf O Hf O Hf O Hf Hf O Tl O Tl Tl Tl Tl Tl Tl Tl O O Tl Tl Tl Tl O O O", "tags": "000101000001100001110101011000110100001110110110101011000011010011101011212221211122111211212222122122212211221122212211112211121211211221221111111111111111111111", "positions_angstrom": [[4.517, 4.554, 6.443], [3.075, 4.313, 7.137], [4.161, 9.939, 6.461], [9.114, 1.12, 18.618], [8.043, 7.101, 6.526], [4.195, 0.588, 10.505], [4.951, 3.144, 5.787], [3.866, 0.668, 8.941], [1.1, 3.578, 8.803], [8.564, 9.489, 8.892], [5.426, 1.963, 6.804], [8.052, 10.326, 11.425], [0.908, 2.74, 12.248], [9.339, 2.092, 8.532], [1.422, 2.11, 6.696], [8.844, 5.83, 5.93], [1.598, 0.598, 7.277], [6.924, 4.462, 18.231], [4.121, 0.443, 12.167], [7.412, 7.887, 10.651], [9.036, 8.365, 6.588], [4.759, 7.967, 10.636], [6.899, 2.22, 7.369], [1.671, 6.791, 18.541], [2.257, 0.732, 8.755], [6.085, 7.041, 11.044], [8.444, 9.12, 10.472], [7.51, 6.721, 8.024], [4.508, 1.939, 8.158], [8.569, 0.456, 6.635], [2.119, 8.599, 10.669], [0.742, 8.955, 11.562], [5.689, 4.797, 7.55], [3.023, 6.754, 12.226], [2.621, 10.382, 6.241], [6.006, 6.187, 8.323], [9.541, 4.578, 6.645], [8.461, 1.982, 7.15], [8.845, 10.261, 19.542], [5.89, 5.886, 9.882], [9.958, 8.507, 10.726], [9.264, 9.726, 7.425], [1.563, 6.464, 12.961], [3.467, 8.154, 11.552], [1.624, 3.633, 7.25], [2.862, 1.269, 12.76], [1.226, 1.265, 12.845], [5.227, 0.574, 5.989], [6.114, 6.499, 12.518], [0.638, 4.596, 6.386], [0.72, 5.382, 12.07], [5.017, 7.252, 7.602], [0.761, 0.023, 11.865], [3.638, 2.043, 16.157], [9.304, 4.631, 8.279], [4.519, 5.859, 5.452], [5.155, 7.275, 5.975], [0.322, 10.137, 7.469], [5.21, 1.574, 16.377], [6.622, 9.402, 18.012], [6.736, 7.377, 5.591], [9.239, 4.013, 13.277], [4.384, 8.617, 5.554], [4.37, 9.854, 8.1], [3.782, 9.374, 12.568], [9.664, 3.713, 10.684], [10.359, 3.976, 12.158], [8.979, 3.137, 6.128], [3.473, 3.213, 15.077], [10.008, 3.449, 9.164], [5.493, 0.978, 12.748], [1.389, 5.41, 19.453], [3.664, 2.908, 24.027], [2.046, 6.409, 21.446], [8.907, 1.497, 23.542], [3.666, 1.536, 25.502], [1.917, 4.026, 23.725], [3.731, 5.39, 21.368], [0.165, 2.911, 24.023], [6.979, 5.354, 21.128], [5.239, 1.598, 21.442], [0.283, 5.314, 21.742], [5.413, 1.497, 23.541], [3.662, 6.795, 25.473], [3.579, 0.157, 21.501], [0.198, 7.796, 21.676], [5.369, 7.749, 19.846], [1.919, 9.282, 23.713], [5.374, 6.541, 21.48], [6.919, 2.716, 21.805], [7.165, 4.356, 25.546], [9.097, 4.917, 19.934], [3.661, 4.353, 25.548], [0.168, 8.166, 23.994], [5.413, 5.504, 25.111], [8.913, 4.023, 23.731], [1.862, 6.031, 14.44], [3.67, 9.592, 25.532], [8.917, 0.241, 25.119], [7.108, 8.872, 19.847], [5.412, 4.024, 23.736], [0.167, 4.356, 25.54], [7.167, 8.162, 23.998], [7.404, 3.647, 19.964], [0.164, 6.796, 25.465], [5.41, 6.751, 23.519], [3.631, 2.644, 21.899], [8.929, 6.383, 21.413], [5.422, 9.28, 23.716], [1.917, 6.755, 23.515], [8.789, 7.682, 19.871], [2.383, 6.332, 17.193], [7.162, 1.538, 25.503], [0.169, 9.593, 25.532], [0.166, 1.537, 25.493], [0.0, 9.12, 20.145], [3.669, 8.163, 23.995], [7.162, 6.796, 25.474], [2.076, 0.993, 18.197], [1.817, 10.026, 19.64], [1.621, 2.293, 19.721], [3.14, 2.664, 17.612], [8.909, 6.752, 23.516], [7.171, 9.593, 25.537], [7.817, 1.371, 17.698], [3.657, 7.947, 21.902], [7.161, 7.876, 21.858], [1.916, 5.504, 25.104], [0.451, 7.833, 18.428], [7.162, 2.91, 24.029], [0.265, 10.452, 21.577], [5.877, 0.745, 18.122], [8.914, 5.504, 25.106], [2.611, 7.516, 19.7], [3.96, 0.03, 18.508], [5.42, 0.242, 25.12], [1.92, 1.499, 23.54], [0.272, 3.805, 20.313], [8.917, 9.281, 23.714], [1.92, 0.242, 25.118], [5.762, 2.298, 19.514], [1.765, 1.184, 21.498], [3.813, 9.238, 20.146], [9.194, 2.474, 19.567], [8.71, 6.25, 17.663], [2.618, 0.748, 16.173], [3.88, 7.034, 15.523], [8.141, 6.259, 13.793], [7.012, 1.989, 10.949], [1.273, 4.331, 16.026], [7.049, 9.916, 13.688], [9.114, 2.229, 15.034], [4.192, 3.812, 12.906], [0.392, 2.726, 21.932], [0.828, 7.961, 12.859], [4.173, 4.591, 18.791], [1.925, 7.416, 8.394], [0.83, 9.517, 15.58], [6.416, 3.891, 16.056], [0.025, 0.873, 17.826], [0.509, 1.057, 14.244], [5.864, 10.342, 20.424]]}, "structure_after_r2SCAN": {"cell_angstrom": [10.5, 10.5, 31.0], "elements": "Si O Si Si Si O O Si O O Si O O O O O Si O Si O O O O Si O Si Si O O O O Si O O O Si Si Si O O O Si Si Si Si O Si O O O O O O Si O O Si O O O O O O O O O Si O O Si O O Hf Hf O O O O Hf O Hf O O O O O O O Hf O O O O Hf Hf O O O Hf Hf O O Hf Hf O O O Hf O O O O O O O Hf Hf O Hf O O O O O O O O Hf O Hf O Hf Hf O O Hf O Hf O Hf O Hf Hf O Tl O Tl Tl Tl Tl Tl Tl Tl O O Tl Tl Tl Tl O O O", "tags": "000101000001100001110101011000110100001110110110101011000011010011101011212221211122111211212222122122212211221122212211112211121211211221221111111111111111111111", "positions_angstrom": [[4.517, 4.554, 6.443], [3.075, 4.313, 7.137], [4.161, 9.939, 6.461], [8.875, 1.562, 19.031], [8.043, 7.101, 6.526], [4.238, 0.626, 10.5], [4.951, 3.144, 5.787], [3.866, 0.668, 8.941], [1.1, 3.578, 8.803], [8.564, 9.489, 8.892], [5.426, 1.963, 6.804], [8.188, 10.267, 11.456], [1.056, 2.851, 12.231], [9.339, 2.092, 8.532], [1.422, 2.11, 6.696], [8.844, 5.83, 5.93], [1.598, 0.598, 7.277], [6.698, 4.848, 18.708], [4.229, 0.513, 12.165], [7.67, 7.772, 10.682], [9.036, 8.365, 6.588], [5.023, 7.999, 10.899], [6.899, 2.22, 7.369], [1.432, 7.145, 18.969], [2.257, 0.732, 8.755], [6.308, 6.969, 11.112], [8.588, 9.091, 10.472], [7.51, 6.721, 8.024], [4.508, 1.939, 8.158], [8.569, 0.456, 6.635], [2.311, 8.589, 10.683], [0.954, 9.087, 11.527], [5.689, 4.797, 7.55], [3.117, 6.839, 12.388], [2.621, 10.382, 6.241], [6.006, 6.187, 8.323], [9.541, 4.578, 6.645], [8.461, 1.982, 7.15], [8.619, 10.699, 19.94], [5.94, 5.914, 9.89], [10.19, 8.635, 10.615], [9.264, 9.726, 7.425], [1.615, 6.617, 13.07], [3.621, 8.188, 11.642], [1.624, 3.633, 7.25], [3.044, 1.427, 12.786], [1.402, 1.373, 12.814], [5.227, 0.574, 5.989], [6.419, 6.333, 12.539], [0.638, 4.596, 6.386], [0.819, 5.519, 12.088], [5.017, 7.252, 7.602], [1.006, 0.168, 11.738], [3.394, 2.433, 16.582], [9.304, 4.631, 8.279], [4.519, 5.859, 5.452], [5.155, 7.275, 5.975], [0.322, 10.137, 7.469], [4.953, 1.998, 16.89], [6.394, 9.821, 18.48], [6.736, 7.377, 5.591], [9.391, 4.06, 13.314], [4.384, 8.617, 5.554], [4.37, 9.854, 8.1], [3.818, 9.479, 12.607], [9.782, 3.81, 10.689], [10.488, 4.066, 12.181], [8.979, 3.137, 6.128], [3.239, 3.489, 15.384], [10.008, 3.449, 9.164], [5.65, 0.959, 12.708], [1.164, 5.758, 19.85], [3.437, 3.328, 24.502], [1.833, 6.821, 21.919], [8.68, 1.917, 24.016], [3.439, 1.956, 25.976], [1.689, 4.446, 24.199], [3.516, 5.815, 21.834], [-0.062, 3.332, 24.497], [6.737, 5.789, 21.59], [5.008, 2.006, 21.926], [0.084, 5.735, 22.19], [5.185, 1.918, 24.016], [3.434, 7.216, 25.947], [3.337, 0.563, 21.902], [-0.037, 8.216, 22.11], [5.132, 8.181, 20.308], [1.692, 9.703, 24.188], [5.145, 6.974, 21.962], [6.697, 3.126, 22.272], [6.937, 4.777, 26.02], [8.868, 5.337, 20.434], [3.434, 4.774, 26.022], [-0.06, 8.586, 24.468], [5.185, 5.924, 25.586], [8.686, 4.443, 24.205], [1.744, 6.244, 14.58], [3.443, 10.012, 26.006], [8.69, 0.662, 25.594], [6.862, 9.292, 20.33], [5.185, 4.444, 24.21], [-0.061, 4.776, 26.014], [6.94, 8.583, 24.472], [7.175, 4.08, 20.478], [-0.064, 7.216, 25.94], [5.183, 7.171, 23.994], [3.403, 3.05, 22.359], [8.732, 6.812, 21.894], [5.194, 9.701, 24.191], [1.689, 7.176, 23.99], [8.544, 8.104, 20.332], [2.066, 6.734, 17.547], [6.934, 1.958, 25.977], [-0.059, 10.014, 26.006], [-0.061, 1.957, 25.967], [-0.242, 9.535, 20.572], [3.441, 8.584, 24.469], [6.934, 7.216, 25.948], [1.809, 1.406, 18.647], [1.572, 10.338, 19.966], [1.404, 2.684, 20.171], [2.782, 3.128, 17.949], [8.681, 7.172, 23.99], [6.944, 10.013, 26.011], [7.572, 1.845, 18.105], [3.404, 8.376, 22.345], [6.917, 8.318, 22.318], [1.689, 5.924, 25.578], [0.196, 8.169, 18.882], [6.934, 3.33, 24.503], [0.086, 10.867, 21.969], [5.629, 1.142, 18.644], [8.687, 5.924, 25.58], [2.412, 7.857, 20.097], [3.717, 0.485, 18.969], [5.192, 0.662, 25.595], [1.693, 1.92, 24.014], [0.045, 4.212, 20.768], [8.689, 9.701, 24.188], [1.692, 0.662, 25.592], [5.506, 2.745, 19.996], [1.558, 1.637, 21.992], [3.538, 9.621, 20.565], [8.964, 2.901, 19.996], [8.51, 6.753, 18.161], [2.384, 1.121, 16.611], [3.717, 7.101, 15.946], [8.183, 6.088, 14.123], [7.142, 1.972, 11.015], [1.056, 4.715, 16.4], [7.136, 9.795, 13.669], [9.404, 2.306, 15.22], [4.454, 3.857, 13.437], [0.173, 3.152, 22.392], [0.909, 8.113, 12.837], [3.968, 4.926, 19.268], [0.934, 6.594, 9.361], [1.052, 9.741, 15.811], [6.701, 3.91, 16.665], [-0.221, 1.334, 18.219], [0.669, 1.048, 14.174], [5.655, 10.801, 20.842]]}, "run_times": ["melt and quench of 2 cells with the learned potential PET-MAD, 64 runs (162 atoms): 2,665 to 5,609 s each on 4 vCPUs (AMD EPYC, Intel Xeon).", "r²SCAN relaxation, 119 runs (162 atoms): 107 to 829 s each on 16 vCPUs (AMD EPYC, Intel Xeon).", "HSE06 single point, 4 runs (162 atoms): 426 to 900 s each on 16 vCPUs (AMD EPYC, Intel Xeon)."]}